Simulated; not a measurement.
{"formula": "Sc4MgRu5", "space_group": "P4/mmm", "property": "Bader charges", "method": {"name": "r²SCAN, with Bader's analysis of the density", "program": "our DFT code", "known_error": "In our tests on over 100 crystals, our DFT code's and VASP's mean charges of an element differed by 0.01 e in the median, and by about 0.3 e at most, in perchlorates, where our DFT code's match a calculation with all the electrons."}, "notes": ["Sites are numbered by element in the order of the structure's list, and are given only where an element's atoms differ by 0.05 e or more.", "A Bader charge is not an oxidation state: in a salt it's usually smaller, and in an alloy it also counts how the atoms share the space.", "Our own script averages the atoms' charges, and gives any maximum of the density on a bond between two like atoms of a non-metal or metalloid to those atoms.", "Electrons between the atoms, as in an electride, count as an atom's unless the density has a maximum there."], "caution": "The crystal's structure or ground state is in some doubt; see the notes after the results.", "values": {"mean_charges_e": {"Sc": 1.48, "Mg": 1.57, "Ru": -1.49}, "charges_of_unlike_sites_e": {"Ru1": -1.47, "Ru2": -1.56, "Ru3": -1.44}, "mean_basin_volumes_Å3": {"Sc": 9.9, "Mg": 5.2, "Ru": 23.1}}, "structure": {"cell": {"a": 3.19, "c": 15.773}, "sites": [["Sc", "2g", 0, 0, 0.1958], ["Sc", "2g", 0, 0, 0.3988], ["Mg", "1a", 0, 0, 0], ["Ru", "1d", 0.5, 0.5, 0.5], ["Ru", "2h", 0.5, 0.5, 0.0977], ["Ru", "2h", 0.5, 0.5, 0.2976]], "relaxed_in": "r²SCAN", "starting_structure": "a calculated one from the Alexandria database"}, "ground_state": {"method": "r²SCAN", "program": "our DFT code", "energy_above_hull_meV_per_atom": 82, "magnetic_order": "antiferromagnetic", "kind_of_order_is_decided_in_this_method": false}, "notes_on_the_results": {"notes": ["The remaining notes are on the crystal's structure and ground state.", "The magnetic order is undecided, since the lowest states are too close to rank with confidence. DFT often gives a metal weak moments that the real one lacks, so this one's may not be real."]}, "run_times": {"this_property": ["Our DFT code, r²SCAN single point with Bader charges (20 atoms, 288 k-points, spin-polarised): 66 s on 16 vCPUs (Intel Xeon)."]}}